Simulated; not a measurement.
{"formula": "C12H20Ca2CuN6O22", "space_group": "P-1", "property": "magnetic ground state among collinear orders", "method": {"name": "r²SCAN+U+rVV10 (U = 3 eV on Cu)", "program": "dft", "known_error": "It can choose the wrong order, or give one to a crystal that really has none, and on three antiferromagnets of divalent Cu in our tests, r²SCAN with a U made the strongest coupling 1.3 to 1.9 times the measured one. Its competing phases and elements may have used any of our builds. Put on one zero, their energies agreed within 0.13 meV per atom in nine of ten, but about one magnetic run in fifty ended in another state."}, "notes": ["The moments are spins alone, and a site's is that within a sphere whose radius is about 0.4 of its atom's shortest bond.", "A label such as O2 counts that element's sites, in the structure's order.", "In our tests on ten oxides and oxychlorides of divalent Cu, the gap in r²SCAN with a U missed measured ones by 0.4 eV on average, and was from 1.0 too narrow to 0.4 too wide."], "caution": "Some of these results are doubtful; see the notes after them.", "values": {"magnetic_order": "ferromagnetic", "kind_of_order_is_decided_in_this_method": false, "net_moment_μB_per_formula_unit": 1.0, "magnetisation_T": 0.02, "site_moments_μB": {"Cu": 0.71, "O2": 0.05, "N1": 0.04}}, "structure": {"cell": {"a": 7.349, "b": 8.452, "c": 9.924, "alpha": 94.57, "beta": 104.44, "gamma": 97.09}, "sites": [["Ca", "2i", 0.2995, 0.3242, 0.4996], ["Cu", "1a", 0, 0, 0], ["C", "2i", 0.1085, 0.8533, 0.2403], ["C", "2i", 0.1651, 0.7552, 0.1297], ["C", "2i", 0.2073, 0.7428, 0.9076], ["C", "2i", 0.2331, 0.6104, 0.1482], ["C", "2i", 0.2496, 0.5271, 0.279], ["C", "2i", 0.2779, 0.5979, 0.9279], ["O", "2i", -0.0001, 0.1646, 0.425], ["O", "2i", 0.0232, 0.9714, 0.1983], ["O", "2i", 0.1122, 0.4271, 0.2841], ["O", "2i", 0.1492, 0.818, 0.361], ["O", "2i", 0.2103, 0.5529, 0.6006], ["O", "2i", 0.2991, 0.1964, 0.0677], ["O", "2i", 0.2946, 0.2615, 0.7457], ["O", "2i", 0.3954, 0.0872, 0.622], ["O", "2i", 0.4068, 0.5511, 0.3691], ["O", "2i", 0.4257, 0.0671, 0.8436], ["O", "2i", 0.465, 0.2002, 0.3486], ["N", "2i", 0.1473, 0.8167, 0.0072], ["N", "2i", 0.285, 0.5303, 0.0449], ["N", "2i", 0.3715, 0.1384, 0.7392], ["H", "2i", -0.0104, 0.0762, 0.3527], ["H", "2i", 0.0696, 0.8666, 0.5065], ["H", "2i", 0.0955, 0.5793, 0.6223], ["H", "2i", 0.1952, 0.7957, 0.8107], ["H", "2i", 0.2945, 0.6529, 0.6052], ["H", "2i", 0.2938, 0.3096, 0.0527], ["H", "2i", 0.3223, 0.534, 0.8455], ["H", "2i", 0.3542, 0.1536, -0.0051], ["H", "2i", 0.4125, 0.1927, 0.2463], ["H", "2i", 0.5085, 0.0967, 0.3655]], "relaxed_in": "r²SCAN+U+rVV10 (U = 3 eV on Cu)", "starting_structure": "a measured one from the Crystallography Open Database"}, "ground_state": {"method": "r²SCAN+U+rVV10", "program": "dft", "energy_above_hull_meV_per_atom": 253}, "notes_on_the_results": {"notes": ["Its volume ends 7% smaller than in the measured structure from which it began. The calculation leaves out thermal and zero-point expansion.", "The lowest calculated mixture of competing phases rests on the fitted energy of Cu, with which that metal's compounds are usually off by 0.1 eV for each of its atoms, and seldom by over 0.3. Alloys and other metal-rich compounds of Cu are left out in r²SCAN+U+rVV10, and one of them might lower the mixture.", "The magnetic order is undecided, since the lowest states are too close to rank with confidence. One of them has opposed spins and no net moment, and the values are for another. The spins lie 7.3 Å or more apart and hardly couple, so they would be paramagnetic at all but the lowest temperatures.", "This is the lowest state found from nine collinear starts. With the full k-points, and relaxed only where that promised a gain, the best other state, in which the share of Cu–Cu pairs that are opposed is all at 7.35 Å, all at 8.45 Å and all at 9.92 Å, lies within 0.1 meV per Cu of it.", "The electrons with a U may settle in several states, and this is the lowest that a search found in this cell."]}}